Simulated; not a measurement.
{"formula": "YAl3N4", "space_group": "Cm", "property": "a dopant's or impurity's charge states, levels and formation energy", "of": {"defect": "In on Y's site"}, "series": ["Guests on Y's site in YAl3N4 (Cm)", "In on Y's site in different crystals"], "results": {"r²SCAN": {"method": {"name": "r²SCAN supercell at one k-point, searched from several starting structures in PBEsol, corrected for its size, and set against HSE06's band edges, with the energies of the states that are stable or nearly so from a larger supercell of 144 atoms", "program": "VASP 6.6.1 for the supercells and the alignment of the band edges, and our DFT code for the host's permittivities, gap in HSE06 and competing phases, with our own scripts for the search, the relaxations and the size correction", "known_error": "As it's run here, against 16 measured levels of s and p elements on a site (12 in Si or Ge), this method was 0.09 eV off on average, or 7% of the gap (34% at worst), where guessing mid-gap is 31% off. That passed our mark. It gave no value for 2 more. The tests of the method as it's run here weren't blind: the calculation, and our rules for which values count, were refined after results on those cases had been seen, though nothing was fitted to them. Formation energies were checked only for 8 interstitial 3d metals in Si, and were 0.43 eV (16%) from measured ones on average, and mostly too low.", "formation_energies": "They are VASP's, all lowered by 0.04 eV, which is our DFT code's difference from it on single points at a charge of 0, each with its own elements. That is because VASP's PAW files here are lighter."}, "values": {"host_band_gap_in_HSE06_eV": 3.71, "stable_charges": [0], "transition_levels": [], "formation_energy_with_fermi_level_at_valence_band_top_eV": {"0": -0.73}, "formation_energy_with_fermi_level_in_mid_gap_eV": -0.73, "growth_for_these_energies": {"favours_the_defect": "most", "chemical_potentials_from_elements_at_0_K_eV": {"In": 0.0, "Y": -2.89}, "in_equilibrium_with": ["the phases into which the crystal would decompose, in its place", "elemental In", "N₂ gas at 1000 K and 1 bar", "solid YN from the Materials Project"]}}, "bader_charges": {"method": "Bader's partition of r²SCAN's density in our DFT code, on VASP's structures and spins, in units of e. They are usually much smaller than formal charges.", "by_the_cell's_charge": {"0": {"guest": 1.5, "atom_that_it_replaces": 1.93, "nearest_neighbours": [{"element": "N", "count": 4, "mean_charge": -2.18, "in_the_perfect_crystal": -2.27}]}}}, "second_code": {"method": "Our DFT code repeated the stable states in r²SCAN as single points on VASP's structures and spins, with its own PAW files and its own energies of the elements. It then searched each for a lower electronic state, with the spin free and the atoms held. The structures, the band edges, any change in a larger supercell and any hydrogen-like estimate are taken from the first calculation, so those aren't checked. For a localised carrier only the closed shell at its structure was repeated, since its energy is taken from that.", "formation_energy_from_the_elements_in_mid_gap": {"VASP_eV": 2.2, "dft_eV": 2.16, "difference_as_percent": -1.8}, "search_by_charge": {"0": "It found no state more than 0.05 eV lower."}}}, "HSE06": {"method": {"name": "HSE06 supercell at one k-point, with the atoms relaxed from where r²SCAN left them after a search in PBEsol, and corrected for its size, with r²SCAN's changes of energy in a larger supercell of 144 atoms", "program": "Our DFT code, after the semilocal runs in VASP 6.6.1, with our own scripts for the search, the relaxations and the size correction", "known_error": "As it's run here, against 18 measured levels of s and p elements on a site (13 in Si or Ge), this method was 0.08 eV off on average, or 9% of the gap (36% at worst), and mostly too high, where guessing mid-gap is 32% off. That passed our mark. The tests of the method as it's run here weren't blind: the calculation, and our rules for which values count, were refined after results on those cases had been seen, though nothing was fitted to them."}, "values": {"host_band_gap_eV": 3.73, "stable_charges": null, "transition_levels": [{"charges": "+1/0", "above_valence_band_eV": null, "below_conduction_band_eV": null}]}}, "DD-RSH-CAM": {"method": {"name": "DD-RSH-CAM supercell at one k-point, with the atoms relaxed from where r²SCAN left them after a search in PBEsol, and corrected for its size, with r²SCAN's changes of energy in a larger supercell of 144 atoms", "program": "Our DFT code, after the semilocal runs in VASP 6.6.1, with our own scripts for the search, the relaxations and the size correction", "known_error": "As it's run here, against 16 measured levels of s and p elements on a site (13 in Si or Ge), this method was 0.10 eV off on average, or 10% of the gap (42% at worst), and mostly too high, where guessing mid-gap is 31% off. That passed our mark. It gave no value for 2 more. The tests of the method as it's run here weren't blind: the calculation, and our rules for which values count, were refined after results on those cases had been seen, though nothing was fitted to them."}, "values": {"host_band_gap_eV": 4.26, "stable_charges": null, "transition_levels": [{"charges": "+1/0", "above_valence_band_eV": null, "below_conduction_band_eV": null}]}}}, "agreement": "This defect has settled charges or levels only in r²SCAN, so no other functional confirms them.", "formation_energy_from_the_elements_in_mid_gap": {"about": "The guest comes from its element at 0 K, and any atom that it replaces returns to its own, so no compound limits their chemical potentials. The Fermi level is in the middle of HSE06's gap, and each method has its own lowest charge there. The elements have r²SCAN's structures and magnetic orders in each method, but for weak moments and moves worth under 0.05 eV, and any change that r²SCAN found in a larger supercell is added in each. Unless it's noted otherwise, the r²SCAN and rev-vdW-DF2 values are VASP's, shifted by our DFT code's difference from it on single points in r²SCAN. The HSE06 value comes from the same code and supercells as its levels, with no dispersion forces. The rev-vdW-DF2 value comes from single points in VASP on r²SCAN's structures and spins, at each charge within 0.5 eV of the lowest in r²SCAN. HSE06's and rev-vdW-DF2's formation energies haven't been checked against measurements. HSE06's value rests on elemental Y, and a hybrid is poorly suited to a metal with partly filled d bands.", "r²SCAN": {"program": "VASP, shifted towards our DFT code", "charge": 0, "energy_eV": 2.16}, "HSE06": {"program": "our DFT code", "charge": 0, "energy_eV": 2.29, "by_charge_with_fermi_level_at_valence_band_top_eV": {"0": 2.29}}, "rev-vdW-DF2": {"program": "VASP, shifted towards our DFT code", "charge": 0, "energy_eV": 2.26}, "agreement": {"on_the_sign": "they agree", "spread_eV": 0.13, "spread_as_percent_of_the_mean_size": 6}}, "explaining_quantities": {"about": "These are for the first supercell, and the charges that came out stable, except those whose energy is only an estimate. Each functional relaxes from the last one's structure, and stops once it's predicted to gain under 8 meV more (16 in r²SCAN, after its first step), so distances may be a few hundredths of an Å off its own minimum, or still the last one's. One k-point can split bonds that should be equal, by as much as 6% for a soft centre in a narrow gap, and so a splitting of that size doesn't show a real distortion. A guest's move off its site may be false too. Orbitals are Kohn–Sham ones at the supercell's one k-point, which misses the band edges, and count from that functional's own valence-band top with no correction for the cell's charge, so they aren't transition levels. The nearest atoms needn't all be bonded.", "host_band_edges_on_r²SCAN's_structure_with_the_mean_potentials_aligned": {"r²SCAN": {"valence_band_top_eV": 0.0, "conduction_band_bottom_eV": 2.99}, "HSE06": {"valence_band_top_eV": -0.67, "conduction_band_bottom_eV": 3.04}}, "host_static_permittivity_in_r²SCAN_principal_values": [9.7, 9.8, 11.6], "r²SCAN": {"moments_and_shares": "within VASP's atomic spheres", "nearest_atoms_of_the_replaced_atom_Å": {"N": [2.13, 2.13, 2.2, 2.21]}, "by_charge": {"+1": {"is_settled": false, "nearest_atoms_Å": {"N": [2.08, 2.1, 2.1, 2.1]}, "guest_off_its_site_Å": 0.15, "largest_move_of_a_host_atom_Å": 0.2, "percent_of_the_trapped_carrier_on_the_guest": 3}, "0": {"nearest_atoms_Å": {"N": [2.08, 2.08, 2.13, 2.13]}, "guest_off_its_site_Å": 0.05, "largest_move_of_a_host_atom_Å": 0.08, "the_cell's_moment_μB": 0, "highest_filled_orbital": {"eV": -0.05, "percent_on_the_guest": 1}, "lowest_empty_orbital": {"eV": 3.73, "percent_on_the_guest": 2}}}}, "HSE06": {"moments_and_shares": "Hirshfeld's and Voronoi's, in our DFT code", "nearest_atoms_of_the_replaced_atom_Å": {"N": [2.12, 2.12, 2.19, 2.21]}, "by_charge": {"+1": {"is_settled": false, "nearest_atoms_Å": {"N": [2.08, 2.08, 2.09, 2.1]}, "guest_off_its_site_Å": 0.16, "largest_move_of_a_host_atom_Å": 0.21, "the_cell's_moment_μB": 1, "moment_on_the_guest_μB": 0.02, "highest_filled_orbital": {"eV": -0.07, "percent_on_the_guest": 0}, "lowest_empty_orbital": {"eV": 0.88, "percent_on_the_guest": 2}}, "0": {"is_settled": false, "nearest_atoms_Å": {"N": [2.07, 2.07, 2.13, 2.13]}, "guest_off_its_site_Å": 0.05, "largest_move_of_a_host_atom_Å": 0.08, "the_cell's_moment_μB": 0, "highest_filled_orbital": {"eV": -0.05, "percent_on_the_guest": 1}, "lowest_empty_orbital": {"eV": 4.51, "percent_on_the_guest": 2}}}}, "DD-RSH-CAM": {"moments_and_shares": "Hirshfeld's and Voronoi's, in our DFT code", "nearest_atoms_of_the_replaced_atom_Å": {"N": [2.12, 2.12, 2.19, 2.21]}, "by_charge": {"+1": {"is_settled": false, "nearest_atoms_Å": {"N": [2.07, 2.09, 2.09, 2.12]}, "guest_off_its_site_Å": 0.17, "largest_move_of_a_host_atom_Å": 0.22, "the_cell's_moment_μB": 1, "moment_on_the_guest_μB": 0.01, "highest_filled_orbital": {"eV": -0.07, "percent_on_the_guest": 1}, "lowest_empty_orbital": {"eV": 1.89, "percent_on_the_guest": 2}}, "0": {"is_settled": false, "nearest_atoms_Å": {"N": [2.07, 2.07, 2.13, 2.13]}, "guest_off_its_site_Å": 0.05, "largest_move_of_a_host_atom_Å": 0.07, "the_cell's_moment_μB": 0, "highest_filled_orbital": {"eV": -0.05, "percent_on_the_guest": 1}, "lowest_empty_orbital": {"eV": 5.12, "percent_on_the_guest": 2}}}}}, "structure": {"host": {"relaxed_in": "r²SCAN", "relaxed_by": "our DFT code", "cell": {"a": 11.845, "b": 3.271, "c": 5.736, "beta": 118.34}, "sites": [["Y", "2a", 0, 0, 0], ["Al", "2a", 0.2359, 0, 0.8852], ["Al", "2a", 0.4979, 0, 0.4855], ["Al", "2a", 0.7508, 0, 0.414], ["N", "2a", 0.053, 0, 0.6809], ["N", "2a", 0.3036, 0, 0.2896], ["N", "2a", 0.5731, 0, 0.2669], ["N", "2a", 0.7878, 0, 0.784]], "starting_structure": "an ordered model of a disordered alloy, made by putting other elements into a structure from the Materials Project or the Crystallography Open Database and relaxing it with the learned potential PET-OMat"}, "defect_in_r²SCAN": {"supercell_vectors_Å": [[0.0, -9.812, 0.0], [9.133, 0.0, 5.029], [-8.634, -4.906, 5.067]], "the_16_nearest_atoms_from_the_guest_by_charge_Å": {"+1, not settled": [["N", 0.2, 1.45, 1.48], ["N", 1.53, -0.02, -1.44], ["N", 0.2, -1.45, 1.5], ["N", -1.86, -0.01, -0.97], ["Al", -1.3, -0.02, -2.85], ["Y", 0.08, -3.19, 0.17], ["Al", 3.17, -0.01, -0.41], ["Y", 0.07, 3.19, 0.17], ["Al", -2.76, 1.63, -0.43], ["Al", -2.75, -1.66, -0.43], ["Al", 1.41, 1.62, -2.46], ["Al", 1.41, -1.66, -2.46], ["Al", -1.32, 1.57, 2.59], ["Al", -1.34, -1.6, 2.59], ["N", 2.92, -0.01, 1.61], ["Al", 1.94, 1.57, 2.23]], "0": [["N", 0.18, -1.56, 1.35], ["N", 0.18, 1.56, 1.35], ["N", 1.49, 0.0, -1.52], ["N", -1.86, 0.0, -1.05], ["Al", 3.13, 0.0, -0.51], ["Al", -1.31, 0.0, -2.92], ["Al", -1.3, -1.61, 2.48], ["Al", -1.3, 1.61, 2.48], ["Y", 0.05, 3.24, 0.03], ["Y", 0.05, -3.24, 0.03], ["Al", -2.76, 1.64, -0.53], ["Al", -2.76, -1.64, -0.53], ["Al", 1.89, -1.61, 2.11], ["Al", 1.89, 1.61, 2.11], ["N", 2.89, 0.0, 1.52], ["Al", 1.4, 1.63, -2.55]]}}}, "notes": {"on all the methods": ["Charges from +2 to −2 were calculated, in a supercell of 72 atoms whose images lie 9.8 Å apart. There, at one mean-value k-point, away from Γ, VASP relaxed 33 defect structures with PBEsol, and then, with r²SCAN, the best at each charge that the defect held. A relaxation stops, often at its first step in the second functional, once it is predicted to gain under 4 meV more in the first or 8 meV in the second (16 after its first step), and that gain is counted. One that runs out of steps may have up to 50 meV left. The size correction (after Kumagai and Oba) uses a static permittivity of 9.7 to 11.6 by axis. Of the structures in PBEsol, 4 began from random distortions, at a charge of 0. Where PBEsol left other forms near the best there, the lowest few were relaxed in r²SCAN too. Last, two in PBEsol began from the best structure of a nearby charge. That stage found no clearly lower state that is counted.", "An electron that might trap itself beside it wasn't sought.", "Only the nearest neighbours are listed, so longer bonds may be left out.", "Every value leaves out spin–orbit coupling, which in r²SCAN hardly changes the host's gap.", "The host was relaxed with its symmetry kept. On a coarser k-mesh that both codes took, VASP's gap with the supercell's PAW files differs from our DFT code's in HSE06 by −0.021 eV (−0.6%), and in DD-RSH-CAM by −0.032 eV (−0.8%).", "DD-RSH-CAM's share of exact exchange comes from the electronic permittivity in r²SCAN, and wasn't made self-consistent. Fitted to the screening in the random-phase approximation on r²SCAN's bands, its inverse range is 1.39 Å⁻¹.", "The search can still miss a lower structure. In 91 settled defects of a random sample, twelve further random starting structures at each charge that they held lowered the least energy at some Fermi level by over 0.1 eV in 11, in r²SCAN's first supercell. The median of those falls was 0.4 eV (17% of the gap), and the largest 1.9 eV. Counting unstable charges too, 27 of 424 states fell by over 0.1 eV. This record's values include no such further random structures.", "To scale any error here, 0.1 eV is 2.7% of this crystal's gap in HSE06. The tests and other runs of ours that the methods' notes cite mostly used earlier builds of the programs."], "on r²SCAN": ["Its formation energy is below zero at every Fermi level, so either the crystal takes up this defect in bulk, or a competing phase that would limit it isn't listed.", "Aligned by the mean electrostatic potential, HSE06's valence-band top lies 0.67 eV below r²SCAN's, and its conduction-band bottom 0.05 eV above r²SCAN's, whose gap is 2.99 eV with the supercell's settings. Unless it is said below, a deep level stays put while those edges move, so its depth changes by that edge's shift.", "With r²SCAN, VASP also relaxed the states that are stable or nearly so in a larger supercell, of 144 atoms whose images lie 12.4 Å apart, and corrected them likewise. That changed their energies by −0.02 eV at +1 with the hole trapped and 0.00 eV at 0. The results include those changes, while the structures and the relaxation that follows a capture are the first cell's. Any other charge takes the change of the nearest one that was repeated without a trapped carrier. Counting from the valence-band top, the first cell alone gave (+1/0) at 0.27 eV. Not all of that is settled.", "At a charge of 0, it has 4 N at 2.08 to 2.13 Å, where Y had 4 N at 2.12 to 2.21 Å. At a charge of +1 the defect has the localised hole. It is shared by two N, which close from 3.13 to 2.90 Å and hold 31% and 23% of its orbital.", "At a charge of +2 it or the atoms near it can rearrange, but the best such structure that was found misses being stable by 0.54 eV where it comes nearest: it has 4 N at 2.03 to 2.13 Å, where Y had 4 N at 2.12 to 2.21 Å, and lies 0.5 Å off the site, and 2 N atoms have moved 0.8 Å off their sites, and two N have formed a bond of 1.67 Å.", "These energies put the crystal 276 meV per atom above its competing phases of other formulas, so it is taken as level with them, which narrows the chemical potentials' range or fixes them.", "The following capture's numbers are only for information, and aren't settled, since the energy of one of its two charges isn't. At a charge of +1 the defect can capture an electron from the conduction-band bottom, which frees 3.42 eV. The atoms then move, by 1.9 amu^½ Å in mass-weighted distance, and give 0.56 eV to phonons, so the emission peaks at 2.86 eV. Of that relaxation, 0.20 eV is the correction for the cell's size, mostly for the ions' polarisation beyond it. The motion and its forces are only those within the cell. By the forces that set off that motion, the phonons' mean energy is 64 meV, and so the Huang–Rhys factor is 8.7. That makes the band 0.44 eV wide at half its height in the cold, and 0.48 eV at 300 K. The two states' parabolas cross 3.7 eV up, which is the classical barrier to capture without light. Any error in HSE06's gap passes into these energies.", "A hole traps itself beside it by 0.29 eV, and in the perfect crystal by perhaps 0.18 eV, so the defect hardly binds it, and the energy and levels at a charge of +1 aren't counted.", "These numbers aren't settled, and are only for information. With the Fermi level at the valence-band top, the formation energy came out at −0.49 eV at a charge of +2 and −1.02 eV at +1. A localised carrier's energy is from an orbital of the distorted cell without it, and moves with its band edge from r²SCAN to HSE06. Counted from the valence-band top, the runs put the level (+1/0) at 0.29 eV.", "N₂ is taken as no richer than at 1000 K and 1 bar, and all else is at 0 K. No growth is in equilibrium with so unstable a crystal. ", "In GaN, two holes that spread as far over their neighbours as this one still came out about 0.2 eV too deep, or 6% of its gap, in the larger supercell. HSE06 often makes so wide a gap too narrow, by a few tenths of an eV or, in the widest, by over 2 eV, so levels may lie further from one edge or both than is given, and one just inside the true gap may be missed. The edges' error also passes into the formation energies of charged states, and of those with a shallow or localised carrier.", "The chemical potentials rest on energies at 0 K in r²SCAN, by our DFT code, of the elements, the host and any competing phases, each relaxed within its symmetry and searched for lower magnetic states in small cells. Those phases were picked from lists of known and predicted crystals by earlier calculations and learned potentials' estimates, so one may have been missed. Unmeasured cells that seem to be only the host with a little of the guest weren't counted."], "on HSE06": ["Our DFT code then relaxed the perfect cell and four of the defect's structures in HSE06, on the same lattice. The perfect cell's atoms moved by up to 0.01 Å, which gained 0.02 eV, and the defect's structures were given the same moves beforehand. The valence-band top and the gap of 3.73 eV are HSE06's by our DFT code for the crystal's own cell, whose atoms were relaxed likewise, but on a k-mesh and with its symmetry kept. That widened the gap by 0.02 eV.", "The study in r²SCAN has these doubts. A hole traps itself beside it by 0.29 eV, and in the perfect crystal by perhaps 0.18 eV, so the defect hardly binds it, and the energy and levels at a charge of +1 aren't counted. The hybrid started only from its structures, so a level beside a charge of +1 isn't settled here either.", "At each structure's end our DFT code searched for a lower electronic state, with the net spin free. The atoms were held in that search, so it can miss a state that is lower only once they have moved. For the states that count it found none more than 0.03 eV lower.", "With r²SCAN, VASP also relaxed the states that are stable or nearly so in a larger supercell, of 144 atoms whose images lie 12.4 Å apart, and corrected them likewise. That changed their energies by −0.02 eV at +1 and 0.00 eV at 0. HSE06 wasn't run in that cell, and its energies at those charges are given the same changes. Any other charge takes the change of the nearest one that was repeated without a trapped carrier. Where its own hole is spread and not trapped, that state takes the change of the one without it.", "As the Fermi level rises through the gap, the defect's charge seems to go from +1 to 0. (+1/0) isn't settled, and came out 0.09 eV above the valence-band top and 3.64 eV below the conduction-band bottom. No negative state was found to be stable in the gap.", "Counting from the valence-band top, the study from r²SCAN's energies, in HSE06's gap of 3.71 eV on r²SCAN's structure, has (+1/0) at 0.29 eV. That study's energy at a charge of +1 isn't plain r²SCAN's, whose self-interaction tends to spread a carrier. The trapped hole's energy is taken from its orbital, as calculated in the same structure without that carrier. Not all of that study's levels are settled.", "At a charge of 0, it has 4 N at 2.07 to 2.13 Å, where Y had 4 N at 2.12 to 2.21 Å. At a charge of +1, with one unpaired electron and 70% of the atoms' spin on two N, it has 4 N at 2.09 Å, where Y had 4 N at 2.12 to 2.21 Å.", "At a charge of +2 it can rearrange, but the best such structure that was found misses being stable by 0.44 eV where it comes nearest: it has 4 N at 2.02 to 2.12 Å, where Y had 4 N at 2.12 to 2.21 Å, and lies 0.5 Å off the site, and 2 N atoms have moved 0.8 Å off their sites, and two N have formed a bond of 1.66 Å.", "The defect's own relaxation in HSE06 gained 0.01 eV at +2, 0.01 eV at +1 and 0.00 eV at 0.", "HSE06 often makes so wide a gap too narrow, by a few tenths of an eV or, in the widest, by over 2 eV, so levels may lie further from one edge or both than is given, and one just inside the true gap may be missed.", "The search can miss holes that are trapped on separate anions, and the hybrid was given a further start for them only where its notes say so, on one choice of atoms. So a state with several holes may lie lower than any here, by some tenths of an eV or more, which would move or add levels on the valence band's side."], "on DD-RSH-CAM": ["Our DFT code then relaxed the perfect cell and four of the defect's structures in DD-RSH-CAM, on the same lattice. The perfect cell's atoms moved by up to 0.01 Å, which gained 0.03 eV, and the defect's structures were given the same moves beforehand. The valence-band top and the gap of 4.26 eV are DD-RSH-CAM's by our DFT code for the crystal's own cell, whose atoms were relaxed likewise, but on a k-mesh and with its symmetry kept. That widened the gap by 0.04 eV. DD-RSH-CAM's share of exact exchange falls from 100% at short range to 20% at long range, which is the inverse of the crystal's electronic permittivity, and is half way between at 0.3 Å.", "The study in r²SCAN has these doubts. A hole traps itself beside it by 0.29 eV, and in the perfect crystal by perhaps 0.18 eV, so the defect hardly binds it, and the energy and levels at a charge of +1 aren't counted. The hybrid started only from its structures, so a level beside a charge of +1 isn't settled here either.", "At each structure's end our DFT code searched for a lower electronic state, with the net spin free. The atoms were held in that search, so it can miss a state that is lower only once they have moved. For the states that count it found none more than 0.03 eV lower.", "With r²SCAN, VASP also relaxed the states that are stable or nearly so in a larger supercell, of 144 atoms whose images lie 12.4 Å apart, and corrected them likewise. That changed their energies by −0.02 eV at +1 and 0.00 eV at 0. DD-RSH-CAM wasn't run in that cell, and its energies at those charges are given the same changes. Any other charge takes the change of the nearest one that was repeated without a trapped carrier. Where its own hole is spread and not trapped, that state takes the change of the one without it.", "As the Fermi level rises through the gap, the defect's charge seems to go from +1 to 0. (+1/0) isn't settled, and came out 0.55 eV above the valence-band top and 3.71 eV below the conduction-band bottom. No negative state was found to be stable in the gap.", "Counting from the valence-band top, the study from r²SCAN's energies, in HSE06's gap of 3.7 eV, has (+1/0) at 0.29 eV. That puts (+1/0) 3.42 eV below HSE06's conduction-band bottom. That study's energy at a charge of +1 isn't plain r²SCAN's, whose self-interaction tends to spread a carrier. The trapped hole's energy is taken from its orbital, as calculated in the same structure without that carrier. Not all of that study's levels are settled.", "At a charge of 0, it has 4 N at 2.07 to 2.13 Å, where Y had 4 N at 2.12 to 2.21 Å. At a charge of +1, with one unpaired electron and 75% of the atoms' spin on two N, it has 4 N at 2.07 to 2.12 Å, where Y had 4 N at 2.12 to 2.21 Å.", "At a charge of +2 it can rearrange, but the best such structure that was found misses being stable by 0.16 eV where it comes nearest: it has 4 N at 2.03 to 2.12 Å, where Y had 4 N at 2.12 to 2.21 Å, and lies 0.5 Å off the site, and 2 N atoms have moved 0.8 Å off their sites, and two N have formed a bond of 1.66 Å.", "The defect's own relaxation in DD-RSH-CAM gained 0.02 eV at +2, 0.03 eV at +1 and 0.01 eV at 0.", "The following capture's numbers are only for information, and aren't settled, since its level isn't. At a charge of +1 the defect can capture an electron from the conduction-band bottom, which frees 3.71 eV. The atoms then move, by 2.2 amu^½ Å in mass-weighted distance, and give 0.75 eV to phonons, so the emission peaks at 2.96 eV. Of that relaxation, 0.21 eV is the correction for the cell's size, mostly for the ions' polarisation beyond it. The motion and its forces are only those within the cell. By the forces that set off that motion, the phonons' mean energy is 64 meV, and so the Huang–Rhys factor is 12. That makes the band 0.52 eV wide at half its height in the cold, and 0.56 eV at 300 K. The two states' parabolas cross 2.9 eV up, which is the classical barrier to capture without light. Any error in DD-RSH-CAM's gap passes into these energies.", "The search can miss holes that are trapped on separate anions, and the hybrid was given a further start for them only where its notes say so, on one choice of atoms. So a state with several holes may lie lower than any here, by some tenths of an eV or more, which would move or add levels on the valence band's side."]}, "run_times": ["HSE06 single point, with a search for lower states, in our DFT code (72 atoms): 175 s on 8 vCPUs (AMD EPYC).", "HSE06 relaxation, with a search for lower states, in our DFT code, 5 runs (72 atoms): 117 to 1,259 s each on 8 vCPUs (AMD EPYC, Intel Xeon).", "HSE06 band edges of the host in our DFT code (8 atoms): 15 s on 16 vCPUs (AMD EPYC).", "HSE06 relaxation of the host's own cell in our DFT code (8 atoms): 34 s on 8 vCPUs (AMD EPYC).", "HSE06 band edges of the host in our DFT code (8 atoms): 35 s on 8 vCPUs (Intel Xeon).", "DD-RSH-CAM single point, with a search for lower states, in our DFT code, 2 runs (72 atoms): 203 to 261 s each on 8 vCPUs (AMD EPYC, Intel Xeon).", "DD-RSH-CAM relaxation, with a search for lower states, in our DFT code, 5 runs (72 atoms): 179 to 2,035 s each on 8 vCPUs (AMD EPYC, Intel Xeon).", "DD-RSH-CAM band edges of the host in our DFT code (8 atoms): 25 s on 16 vCPUs (AMD EPYC).", "DD-RSH-CAM relaxation of the host's own cell in our DFT code (8 atoms): 42 s on 8 vCPUs (AMD EPYC).", "DD-RSH-CAM band edges of the host in our DFT code (8 atoms): 39 s on 8 vCPUs (AMD EPYC).", "HSE06 single point of a reference in our DFT code, 2 runs (1 to 2 atoms): 24 to 66 s each on 8 vCPUs (AMD EPYC, Intel Xeon).", "r²SCAN single point, with a search for lower states, in our DFT code, 3 runs (72 atoms): 29 to 84 s each on 8 vCPUs (AMD EPYC, Intel Xeon).", "r²SCAN single point of a reference in our DFT code, 2 runs (1 to 2 atoms): 5 to 10 s each on 8 vCPUs (AMD EPYC, Intel Xeon)."]}